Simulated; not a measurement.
{"formula": "Ca2AgF6", "space_group": "P4_2/mnm", "property": "altermagnetism and spin splitting", "method": {"name": "r²SCAN", "program": "dft", "known_error": "Its classing of a given order agreed with a second analysis for all 137 antiferromagnets in our tests, so it is as sure as the calculated order and structure."}, "notes": ["In the calculated order, spins are opposed in half of the Ag–Ag pairs at 5.04 Å and in half at 6.51 Å. The real crystal's pattern can be another.", "The remaining notes are on the crystal's structure and ground state.", "r²SCAN can choose the wrong magnetic order, or give one to a crystal that really has none."], "caution": "The crystal's structure or ground state is in some doubt; see the notes after the results.", "values": {"is_altermagnet": false, "largest_spin_moment_within_a_sphere_μB": 0.6, "best_other_order_less_best_altermagnet_meV_per_magnetic_atom": -3.1}, "structure": {"cell": {"a": 5.044, "c": 10.899}, "sites": [["Ag", "2a", 0, 0, 0], ["Ca", "4e", 0, 0, 0.3328], ["F", "4f", 0.2944, 0.2944, 0], ["F", "8j", 0.3087, 0.3087, 0.3303]], "relaxed_in": "r²SCAN", "starting_structure": "a calculated one from the Alexandria database"}, "ground_state": {"method": "r²SCAN", "program": "dft", "energy_above_hull_meV_per_atom": 102, "magnetic_order": "antiferromagnetic"}, "notes_on_the_results": {"notes": ["It isn't an altermagnet, since a translation takes one spin's atoms to the other's, which makes the two spins' bands the same at every k-point. Of the orders that were searched, the best altermagnet lies 3.1 meV per Ag higher.", "The remaining notes are on the crystal's structure and ground state.", "Without a U, the gap in r²SCAN of a compound with moments on an open d shell can be several times too narrow."]}}